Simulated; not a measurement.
{"formula": "AgFeSe2", "space_group": "I-42d", "property": "relaxed structure and ground state", "method": {"name": "optB88-vdW", "program": "VASP 6.6.1", "in_general": "The crystal is relaxed with density functional theory in VASP, a plane-wave PAW code, using optB88-vdW, a nonlocal van der Waals functional, with spin. DFT starts from a learned potential's guess (PET-MAD or PET-OMat) where that lies near the starting structure, and from the starting structure too where the guess goes far. A few collinear magnetic orders are tried wherever a moment survives, and the relaxation keeps the starting symmetry unless such an order lowers it. All this is at 0 K, for perfectly ordered crystals, without zero-point energy, spin–orbit coupling or a Hubbard U. VASP gives the energies, forces and stresses, and our own optimiser moves the atoms and the cell, with the stress corrected for the finite cutoff.", "caveats": ["This functional's exchange is a GGA's, which makes a magnetic insulator's gap far too narrow, or closes it. In our test rev-vdW-DF2 gave NiCl₂ 1.0 eV, where HSE06 gave 4.2.", "The ground state's runs didn't search the filling of the open d or f shell, so a state of lower energy, perhaps with a gap, may have been missed."]}, "notes": ["This functional's exchange is a GGA's, which makes a magnetic insulator's gap far too narrow, or closes it. In our test rev-vdW-DF2 gave NiCl₂ 1.0 eV, where HSE06 gave 4.2."], "structure": {"cell": {"a": 5.919, "c": 10.935}, "sites": [["Ag", "4a", 0, 0, 0], ["Fe", "4b", 0, 0, 0.5], ["Se", "8d", 0.2921, 0.25, 0.125]], "relaxed_in": "optB88-vdW", "starting_structure": "a calculated one from the Alexandria database", "before_relaxation": {"space_group": "I-42d", "cell": {"a": 5.92, "c": 11.084}, "sites": [["Ag", "4a", 0, 0, 0], ["Fe", "4b", 0, 0, 0.5], ["Se", "8d", 0.2869, 0.25, 0.125]]}}, "values": {"volume_Å3_per_atom": 23.94, "density_g_per_cm3": 5.58, "formation_energy_eV_per_atom": -0.16, "band_gap_eV": 0.06, "least_direct_gap_eV": 0.41, "magnetic_order": "antiferromagnetic", "net_spin_moment_μB_per_formula_unit": 0.0, "largest_atomic_spin_moment_μB": 3.05}, "notes_on_the_results": {"notes": ["Relaxed AgFeSe₂: space group I-42d, 8 atoms in the primitive cell, 23.94 Å³ per atom, 5.58 g/cm³", "Neighbours: Ag has 4 Se at 2.65 Å [AgSe₄ tetrahedron, angles 105 to 118°]. Fe has 4 Se at 2.36 Å [FeSe₄ tetrahedron]. Se has 2 Fe at 2.36 Å (117° apart) and 2 Ag at 2.65 Å.", "Formation energy: −0.160 eV per atom, from fcc Ag (space group Fm-3m), ferromagnetic bcc Fe (space group Im-3m) and trigonal Se (space group P3_121).", "Magnetism: antiferromagnetic, with no net moment. Spins are opposed in all of the Fe–Fe pairs at 4.03 Å. The spins form alternating (001) layers, 2.7 Å apart. The moments within atomic spheres, whose radii are about 0.4 of each atom's shortest bond and so grow with it, are Fe ±3.05 μB.", "This is the lowest state found from 11 collinear starts. On the structure relaxed from parallel spins, rougher runs with fewer k-points give the states these energies in meV per Fe, by the share of Fe–Fe pairs that are opposed: this order (all at 4.03 Å and none at 5.94 Å), −417; 3/4 at 4.03 Å and half at 5.94 Å, −343; half at 4.03 Å and all at 5.94 Å, −236; half at 4.03 Å and none at 5.94 Å, −224; parallel, 0. With each relaxed and with the full k-points, this state lies 420 meV per Fe below parallel spins. The list leaves out further states, from −119 up.", "Band gap (optB88-vdW): 0.06 eV, indirect, from the zone-boundary point k = (0.5, 0.5, 0) to the zone-boundary point k = (0, 0, 1). The least direct gap is 0.41 eV, at the zone-boundary point k = (0, 0, 1). Here k is in the reciprocal axes of the conventional cell."]}, "run_times": {"this_calculation": ["The learned potential PET-OMat, first guess at the structure, which DFT may not use (8 atoms): 9 s on 4 vCPUs (AMD EPYC).", "VASP, optB88-vdW single point, 12 runs (8 atoms): from 63 s (3×3×3 k-mesh, spin-polarised, light settings) to 8.3 min (147 k-points, light settings) on 16 vCPUs, summing to 30 min.", "VASP, optB88-vdW single point, 4 runs (16 atoms, 64 k-points, spin-polarised, light settings): 3.0 to 3.9 min each on 32 vCPUs, summing to 14 min.", "The learned potential PET-OMat, finite-difference Hessian to precondition DFT's relaxation, 2 runs (8 atoms): 9 to 10 s each on 4 vCPUs (AMD EPYC).", "VASP, optB88-vdW relaxation, 2 runs (8 atoms, spin-polarised): 6.9 min (75 k-points, 5 steps) and 12 min (5×5×5 k-mesh, 4 steps) on 16 vCPUs.", "VASP, optB88-vdW single point with band energies (8 atoms, 5×5×5 k-mesh, bands at 116 k-points, spin-polarised): 6.1 min on 16 vCPUs (Intel Xeon).", "Together these used 22 vCPU-hours."]}}